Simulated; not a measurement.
{"formula": "LiTl2PaTe4", "space_group": "P2/m", "property": "Bader charges", "method": {"name": "r²SCAN+rVV10, with Bader's analysis of the density", "program": "our DFT code", "known_error": "In our tests on over 100 crystals, our DFT code's and VASP's mean charges of an element differed by 0.01 e in the median, and by about 0.3 e at most, in perchlorates, where our DFT code's match a calculation with all the electrons."}, "notes": ["Sites are numbered by element in the order of the structure's list, and are given only where an element's atoms differ by 0.05 e or more.", "A Bader charge is not an oxidation state: in a salt it's usually smaller, and in an alloy it also counts how the atoms share the space.", "Our own script averages the atoms' charges, and gives any maximum of the density on a bond between two like atoms of a non-metal or metalloid to those atoms.", "The values leave out spin–orbit coupling.", "The remaining notes are on the crystal's structure and ground state.", "Few compounds of Pa have been made, so a missing competing phase is likelier than usual.", "The ground state's two gaps alone don't show whether spin–orbit coupling has inverted the bands.", "With spin–orbit coupling a gap in r²SCAN+rVV10 is usually too narrow, unless the bands are inverted, so it needn't be nearer the real one than the gap without."], "caution": "The crystal's structure or ground state is in some doubt; see the notes after the results.", "values": {"mean_charges_e": {"Li": 0.9, "Tl": 0.47, "Pa": 1.87, "Te": -0.93}, "charges_of_unlike_sites_e": {"Tl1": 0.5, "Tl2": 0.44}, "mean_basin_volumes_Å3": {"Li": 4.3, "Tl": 31.7, "Pa": 22.4, "Te": 43.2}}, "structure": {"cell": {"a": 7.358, "b": 4.447, "c": 8.412, "beta": 107.2}, "sites": [["Li", "1a", 0, 0, 0], ["Tl", "1f", 0, 0.5, 0.5], ["Tl", "1g", 0.5, 0, 0.5], ["Pa", "1e", 0.5, 0.5, 0], ["Te", "2m", 0.2631, 0, 0.7887], ["Te", "2n", 0.2477, 0.5, 0.2107]], "relaxed_in": "r²SCAN+rVV10", "starting_structure": "a calculated one from the Alexandria database"}, "ground_state": {"method": "r²SCAN+rVV10", "program": "our DFT code", "energy_above_hull_meV_per_atom": 12, "magnetic_order": "none"}, "notes_on_the_results": {"notes": ["The remaining notes are on the crystal's structure and ground state.", "In r²SCAN+rVV10, a gap as narrow as this crystal's is often half the real one, or less."]}, "run_times": {"this_property": ["Our DFT code, r²SCAN+rVV10 single point with Bader charges (8 atoms, 140 k-points): 46 s on 4 vCPUs (Intel Xeon)."]}}